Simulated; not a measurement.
{"formula": "HfNb5", "space_group": "Cmmm", "property": "Bader charges", "method": {"name": "r²SCAN, with Bader's analysis of the density", "program": "our DFT code", "known_error": "In our tests on over 100 crystals, our DFT code's and VASP's mean charges of an element differed by 0.01 e in the median, and by about 0.3 e at most, in perchlorates, where our DFT code's match a calculation with all the electrons."}, "notes": ["Sites are numbered by element in the order of the structure's list, and are given only where an element's atoms differ by 0.05 e or more.", "A Bader charge is not an oxidation state: in a salt it's usually smaller, and in an alloy it also counts how the atoms share the space.", "Our own script averages the atoms' charges, and gives any maximum of the density on a bond between two like atoms of a non-metal or metalloid to those atoms.", "Electrons between the atoms, as in an electride, count as an atom's unless the density has a maximum there.", "The values leave out spin–orbit coupling."], "values": {"mean_charges_e": {"Hf": 0.71, "Nb": -0.14}, "charges_of_unlike_sites_e": {"Nb1": -0.34, "Nb2": -0.08, "Nb3": -0.11}, "mean_basin_volumes_Å3": {"Hf": 17.0, "Nb": 19.0}}, "structure": {"cell": {"a": 4.791, "b": 13.97, "c": 3.348}, "sites": [["Hf", "2a", 0, 0, 0], ["Nb", "2c", 0.5, 0, 0.5], ["Nb", "4i", 0, 0.3362, 0], ["Nb", "4j", 0, 0.1769, 0.5]], "relaxed_in": "r²SCAN", "starting_structure": "a calculated one from the Alexandria database"}, "ground_state": {"method": "r²SCAN", "program": "our DFT code", "energy_above_hull_meV_per_atom": 40, "magnetic_order": "none"}, "run_times": {"this_property": ["Our DFT code, r²SCAN single point with Bader charges (6 atoms, 768 k-points): 31 s on 4 vCPUs (AMD EPYC)."]}}